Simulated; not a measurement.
{"formula": "AcSiBO5", "space_group": "P3_121", "property": "relaxed structure and formation energy", "method": {"name": "r²SCAN", "program": "dft", "known_error": "On oxides and halides in our tests, it missed measured formation enthalpies by 0.07 eV per atom and volumes by 1% on average."}, "notes": ["A learned potential took the relaxation's first steps, and DFT finished it. No distortion of lower symmetry was looked for, except any that an order of spins or orbitals brings, so the crystal may be unstable against one.", "The values with spin–orbit coupling rest on a further run, with no atom moved. All the others leave it out.", "The hull is built from a list of measured and predicted phases of these elements, in the same method. Most of those were relaxed by a learned potential and then loosely by DFT, which in a few left the potential's cell as it was.", "A label such as O1 counts that element's sites, in the structure's order.", "Actinium has no stable isotope, so this crystal is radioactive.", "The gap in r²SCAN is typically 20 to 30% too narrow, by our tests."], "structure": {"cell": {"a": 6.989, "c": 6.886}, "sites": [["Ac", "3a", 0.395, 0, "1/3"], ["Si", "3b", 0.4086, 0, "5/6"], ["B", "3a", 0.8936, 0, "1/3"], ["O", "3b", 0.9633, 0, "5/6"], ["O", "6c", 0.1377, 0.5949, 0.3253], ["O", "6c", 0.1483, 0.3359, 0.029]], "relaxed_in": "r²SCAN", "before_relaxation": {"source": "a guess, made by putting other elements into another crystal's structure, and relaxing or resizing it with learned potentials", "space_group": "P3_121", "cell": {"a": 6.96, "c": 6.885}, "sites": [["Ac", "3a", 0.3976, 0, "1/3"], ["Si", "3b", 0.4092, 0, "5/6"], ["B", "3a", 0.8942, 0, "1/3"], ["O", "3b", 0.9626, 0, "5/6"], ["O", "6c", 0.1411, 0.5973, 0.3231], ["O", "6c", 0.1486, 0.3367, 0.029]]}}, "values": {"formation_energy_eV_per_atom": -3.272, "energy_above_hull_meV_per_atom": 0, "cohesive_energy_eV_per_atom": 6.85, "band_gap_eV": 5.89, "gap_is_direct": true, "least_direct_gap_eV": 5.89, "density_g_per_cm3": 5.92, "volume_Å3_per_atom": 12.14, "magnetic_order": "none", "formation_energy_with_spin_orbit_eV_per_atom": -3.269, "band_gap_with_spin_orbit_eV": 5.89, "least_direct_gap_with_spin_orbit_eV": 5.89, "dimensions_of_bonding": 3, "is_polar": false, "nearest_neighbours_Å": {"B–O": 1.46, "Si–O": 1.6, "Ac–O": 2.48}, "neighbours": {"Ac": "10 O at 2.48 to 2.88 Å", "Si": "4 O (2 at 1.60 and 2 at 1.66 Å) [SiO₄ tetrahedron, angles 102 to 118°]", "B": "4 O (2 at 1.46 and 2 at 1.49 Å)", "O1": "2 B at 1.46 Å (129° apart) and 2 Ac at 2.88 Å", "O2": "1 Si at 1.60 Å and 2 Ac at 2.48 and 2.66 Å", "O3": "1 B at 1.49 Å, 1 Si at 1.66 Å (B–O–Si 126°) and 2 Ac at 2.79 and 2.81 Å"}, "shortest_distances_of_other_pairs_Å": {"Ac–Si": 3.44}, "lowest_mixture_of_other_formulas": [{"formula": "AcBO3", "space_group": "Pnma", "share_of_atoms": 0.625, "formation_energy_eV_per_atom": -3.366, "structure_is_by_analogy": true}, {"formula": "SiO2", "space_group": "P3_221", "share_of_atoms": 0.375, "formation_energy_eV_per_atom": -3.021, "structure_is_from": "the Materials Project"}], "energy_above_that_mixture_meV_per_atom": -35}, "notes_on_the_results": {"notes": ["Through its 10 O, Ac shares edges with 4 Ac, 2 Si and 4 B, and corners with 2 Ac and 4 Si. Through its 4 O, Si shares edges with 2 Ac, and corners with 4 Ac and 2 B. Through its 4 O, B shares edges with 4 Ac, and corners with 2 Si and 2 B (B–O–B 129°).", "The formation energy is relative to fcc Ac, diamond Si, α-rhombohedral B and O₂ molecules.", "No other structure of this formula was found to lie lower.", "The relaxed crystal is itself among the listed phases, one built by analogy with a form of LaSiBO₅.", "No moments survive from a start with parallel spins.", "The band gap is direct, at Γ."]}, "run_times": {"relaxation_and_ground_state": ["The learned potential PET-MAD, first guess at the structure, which DFT may not use (24 atoms): 10 s on 4 vCPUs (Intel Xeon).", "r²SCAN single point, 3 runs (24 atoms): from 20 s (3×3×3 k-mesh) to 1.7 min (48 k-points, spin-polarised) on 4 vCPUs (Intel Xeon), summing to 3.7 min.", "r²SCAN relaxation (24 atoms, 48 k-points, 8 steps): 57 s on 16 vCPUs (Intel Xeon).", "r²SCAN single point with band energies (24 atoms, 48 k-points, bands at 39 k-points): 25 s on 16 vCPUs (Intel Xeon).", "r²SCAN single point with band energies (24 atoms, 48 k-points, bands at 3 k-points): 64 s on 4 vCPUs (Intel Xeon).", "r²SCAN+SOC single point with band energies (24 atoms, 3×3×3 k-mesh, bands at 8 k-points): 72 s on 16 vCPUs (Intel Xeon).", "Together these used 61 vCPU-minutes."]}}